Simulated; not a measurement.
{"formula": "LiAsF6·3H2O", "space_group": "P6_3mc", "property": "electric field gradients and quadrupole couplings", "method": {"name": "r²SCAN+rVV10", "program": "dft", "known_error": "In our tests on 74 crystals, 83 quadrupole couplings of various elements lay typically 10% from the measured ones, and within 25% four times in five, though small ones can be far off."}, "notes": ["The gradients are for atoms at rest. Vzz is the tensor's principal value of largest size. A coupling is the size of eQVzz/h, for the isotope's tabulated quadrupole moment Q (Stone, IAEA, INDC(NDS)-0833, 2021). A site's number counts its element's sites in the structure's order.", "Our tests had no ²H. Where water or a CH₃, NH₃ or NH₄ group turns, a measured coupling is an average, and can be far smaller.", "The remaining notes are on the crystal's structure and ground state.", "The gap in r²SCAN+rVV10 is typically 20 to 30% too narrow, by our tests."], "values": {"sites": {"Li": {"Vzz_1e21_V_per_m2": 0.023, "asymmetry": 0.0, "isotope": "7Li", "quadrupole_coupling_size_MHz": 0.022, "highest_NQR_line_MHz": 0.011}, "H": {"Vzz_1e21_V_per_m2": 4.16, "asymmetry": 0.11, "isotope": "2H", "quadrupole_coupling_size_MHz": 0.287, "highest_NQR_line_MHz": 0.223}, "As": {"Vzz_1e21_V_per_m2": 0.21, "asymmetry": 0.0, "Vzz_axis": "along c", "isotope": "75As", "quadrupole_coupling_size_MHz": 1.6, "highest_NQR_line_MHz": 0.8}, "O": {"Vzz_1e21_V_per_m2": -15.2, "asymmetry": 0.79, "isotope": "17O", "quadrupole_coupling_size_MHz": 9.4, "highest_NQR_line_MHz": 2.58}, "F1": {"Vzz_1e21_V_per_m2": 19.5, "asymmetry": 0.01}, "F2": {"Vzz_1e21_V_per_m2": 19.1, "asymmetry": 0.07}}}, "structure": {"cell": {"a": 8.269, "c": 5.285}, "sites": [["Li", "2a", 0, 0, -0.0043], ["H", "12d", 0.0597, 0.3049, 0.2399], ["As", "2b", "1/3", "2/3", 0.8844], ["O", "6c", 0.1115, 0.8885, 0.2461], ["F", "6c", 0.2338, 0.7662, 0.6971], ["F", "6c", 0.4328, 0.5672, 0.076]], "relaxed_in": "r²SCAN+rVV10", "starting_structure": "a calculated one from the Materials Project"}, "ground_state": {"method": "r²SCAN+rVV10", "program": "dft", "energy_above_hull_meV_per_atom": 0, "magnetic_order": "none"}, "notes_on_the_results": {"notes": ["By Löwdin's projections, As's p orbital along the axis of Vzz holds 0.56 electrons, and the two across it 0.57 each on average. These counts move charge from anions to cations, so they compare only between sites with like neighbours, and to about 0.03 electron. In our tests an imbalance of under 0.2 electron followed the gradient poorly."]}, "run_times": {"this_property": ["r²SCAN+rVV10 single point with electric field gradients (34 atoms, 175 k-points): 13 s on 16 vCPUs (AMD EPYC).", "r²SCAN+rVV10 single point (34 atoms, 175 k-points): 21 s on 16 vCPUs (AMD EPYC).", "Together these used 9.1 vCPU-minutes."]}}